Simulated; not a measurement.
{"material": "amorphous Zn₀.₈Sr₀.₂O₁ on GaN", "family": "amorphous insulators on GaN and silicon carbide", "design": {"channel": "GaN", "host": "Zn", "guest": "Sr", "share": 0.2, "nitrogen": 0}, "what": "one periodic stack of amorphous Zn₀.₈Sr₀.₂O₁ and GaN(0001), with two interfaces", "formula": "Ga120Sr14Zn56H18N120O79", "method": "Quenched from the melt with the learned potential PET-MAD, and partly relaxed in r²SCAN with the channel's inner planes held. The barriers use this stack's line-up, HSE06 edges for the channel, and dielectric-dependent PBE0 edges for the vibrating glass. The channel is two mirrored halves, whose backs are capped with hydrogen and face each other across a gap.", "check_against_measurements": {"summary": "Barriers for holes were compared with 18 photoemission values from three groups, mostly of simple oxides on GaN. A change of insulator within one group's values was 0.63 eV off, against 1.03 eV for predicting no change, but among the metal oxides alone it was hardly better than predicting no change. Barriers for electrons failed the same check (1.6 eV off, no better than no change), and oxynitrides, the interface's own dipole and the other properties are unchecked.", "properties": {"barrier for holes": {"bar": "missed, with an error in a change of 0.63 eV, where 0.5 was allowed and predicting no change gives 1.03", "least_change_taken_as_resolved": "0.65 eV"}}, "failed": {"barrier for electrons": "an error in a change of 1.63 eV, against a bar of 0.50 and 1.60 for predicting no change"}}, "known_limit": "Against 12 measured cases on GaN and SiC, ten of this method's conduction edges were within about 0.8 eV, as often high as low. MgO's was about 3 eV too low, and that of an oxide of Al and Ti 1.5 eV too high. So a change in the barrier for electrons between insulators was no better than predicting none.", "caveats": ["By our own rule, a cell is partly crystallised if its cations' strongest Bragg peak is over half a perfect crystal's. Glassy ones have 0.15 to 0.4 of it, and some lie between.", "The hybrid's gaps of these glasses can miss those of real films by about 2 eV either way. Silica's is 9.9 eV against a measured 8.9 (Afanas'ev and Stesmans, 2000), and MgO's barriers on GaN are 2.3 eV for holes and 0.1 for electrons, against a measured 1.2 and 2.8 (Supardan and colleagues, 2019)."], "against_photoemission": "This very pair wasn't compared. In the check's ZnO on GaN, the barrier for holes is 0.71 eV below one group's measured value. This design may miss by another amount.", "quench_ps": 14.4, "partly_crystallised": false, "strongest_bragg_peak_of_the_cations": 0.307, "barriers_ev": {"electrons": 0.175, "holes": 0.171}, "r2scan_gap_at_one_k_point_ev": 1.411, "largest_force_left_ev_angstrom": 0.074, "structure_from_learned_potential": {"lattice_angstrom": [[9.567, 5.524, 0.0], [-9.567, 5.524, 0.0], [0.0, 0.0, 51.151]], "sites_fractional": [["Ga", 0.9986, 0.4993, 0.5469], ["Ga", 0.1655, 0.8344, 0.5487], ["Ga", 0.9975, 0.0014, 0.5494], ["Ga", 0.1607, 0.3319, 0.5484], ["Ga", 0.3315, 0.6644, 0.5513], ["Ga", 0.3317, 0.1674, 0.5481], ["Ga", 0.4972, 0.5001, 0.5488], ["Ga", 0.6636, 0.8294, 0.5499], ["Ga", 0.4969, 0.9971, 0.5478], ["Ga", 0.6665, 0.3336, 0.5475], ["Ga", 0.8312, 0.6673, 0.5477], ["Ga", 0.8277, 0.163, 0.5465], ["N", 0.1674, 0.6687, 0.5364], ["N", 0.3314, 0.0004, 0.5361], ["N", 0.164, 0.1653, 0.5362], ["N", 0.3296, 0.4987, 0.5366], ["N", 0.4983, 0.8305, 0.5367], ["N", 0.4986, 0.3331, 0.5361], ["N", 0.6639, 0.6655, 0.536], ["N", 0.8304, 0.996, 0.5361], ["N", 0.6615, 0.1651, 0.5353], ["N", 0.831, 0.5009, 0.5354], ["N", 0.9989, 0.8353, 0.5365], ["N", 0.9954, 0.3306, 0.5352], ["Ga", 0.1679, 0.6674, 0.4982], ["Ga", 0.3331, 0.0, 0.4978], ["Ga", 0.1661, 0.1664, 0.4979], ["Ga", 0.3329, 0.5004, 0.4983], ["Ga", 0.4997, 0.8322, 0.4984], ["Ga", 0.4998, 0.3336, 0.4978], ["Ga", 0.6661, 0.6667, 0.4979], ["Ga", 0.8329, 0.9986, 0.4979], ["Ga", 0.6658, 0.1664, 0.4973], ["Ga", 0.833, 0.5002, 0.4974], ["Ga", 0.0002, 0.8339, 0.498], ["Ga", 0.9999, 0.3331, 0.4973], ["N", 0.0, 0.5, 0.4852], ["N", 0.1667, 0.8333, 0.4852], ["N", 0.0, 0.0, 0.4852], ["N", 0.1667, 0.3333, 0.4852], ["N", 0.3333, 0.6667, 0.4852], ["N", 0.3333, 0.1667, 0.4852], ["N", 0.5, 0.5, 0.4852], ["N", 0.6667, 0.8333, 0.4852], ["N", 0.5, 0.0, 0.4852], ["N", 0.6667, 0.3333, 0.4852], ["N", 0.8333, 0.6667, 0.4852], ["N", 0.8333, 0.1667, 0.4852], ["Ga", 0.0, 0.5, 0.447], ["Ga", 0.1667, 0.8333, 0.447], ["Ga", 0.0, 0.0, 0.447], ["Ga", 0.1667, 0.3333, 0.447], ["Ga", 0.3333, 0.6667, 0.447], ["Ga", 0.3333, 0.1667, 0.447], ["Ga", 0.5, 0.5, 0.447], ["Ga", 0.6667, 0.8333, 0.447], ["Ga", 0.5, 0.0, 0.447], ["Ga", 0.6667, 0.3333, 0.447], ["Ga", 0.8333, 0.6667, 0.447], ["Ga", 0.8333, 0.1667, 0.447], ["N", 0.1667, 0.6667, 0.4345], ["N", 0.3333, 1.0, 0.4345], ["N", 0.1667, 0.1667, 0.4345], ["N", 0.3333, 0.5, 0.4345], ["N", 0.5, 0.8333, 0.4345], ["N", 0.5, 0.3333, 0.4345], ["N", 0.6667, 0.6667, 0.4345], ["N", 0.8333, 1.0, 0.4345], ["N", 0.6667, 0.1667, 0.4345], ["N", 0.8333, 0.5, 0.4345], ["N", 0.0, 0.8333, 0.4345], ["N", 1.0, 0.3333, 0.4345], ["Ga", 0.1667, 0.6667, 0.3962], ["Ga", 0.3333, 1.0, 0.3962], ["Ga", 0.1667, 0.1667, 0.3962], ["Ga", 0.3333, 0.5, 0.3962], ["Ga", 0.5, 0.8333, 0.3962], ["Ga", 0.5, 0.3333, 0.3962], ["Ga", 0.6667, 0.6667, 0.3962], ["Ga", 0.8333, 1.0, 0.3962], ["Ga", 0.6667, 0.1667, 0.3962], ["Ga", 0.8333, 0.5, 0.3962], ["Ga", 0.0, 0.8333, 0.3962], ["Ga", 1.0, 0.3333, 0.3962], ["N", 0.0, 0.5, 0.3837], ["N", 0.1667, 0.8333, 0.3837], ["N", 0.0, 0.0, 0.3837], ["N", 0.1667, 0.3333, 0.3837], ["N", 0.3333, 0.6667, 0.3837], ["N", 0.3333, 0.1667, 0.3837], ["N", 0.5, 0.5, 0.3837], ["N", 0.6667, 0.8333, 0.3837], ["N", 0.5, 0.0, 0.3837], ["N", 0.6667, 0.3333, 0.3837], ["N", 0.8333, 0.6667, 0.3837], ["N", 0.8333, 0.1667, 0.3837], ["Ga", 0.0, 0.5, 0.3454], ["Ga", 0.1667, 0.8333, 0.3454], ["Ga", 0.0, 0.0, 0.3454], ["Ga", 0.1667, 0.3333, 0.3454], ["Ga", 0.3333, 0.6667, 0.3454], ["Ga", 0.3333, 0.1667, 0.3454], ["Ga", 0.5, 0.5, 0.3454], ["Ga", 0.6667, 0.8333, 0.3454], ["Ga", 0.5, 0.0, 0.3454], ["Ga", 0.6667, 0.3333, 0.3454], ["Ga", 0.8333, 0.6667, 0.3454], ["Ga", 0.8333, 0.1667, 0.3454], ["N", 0.1667, 0.6667, 0.3329], ["N", 0.3333, 1.0, 0.3329], ["N", 0.1667, 0.1667, 0.3329], ["N", 0.3333, 0.5, 0.3329], ["N", 0.5, 0.8333, 0.3329], ["N", 0.5, 0.3333, 0.3329], ["N", 0.6667, 0.6667, 0.3329], ["N", 0.8333, 1.0, 0.3329], ["N", 0.6667, 0.1667, 0.3329], ["N", 0.8333, 0.5, 0.3329], ["N", 0.0, 0.8333, 0.3329], ["N", 1.0, 0.3333, 0.3329], ["H", 0.3333, 1.0, 0.313], ["H", 0.1667, 0.1667, 0.313], ["H", 0.3333, 0.5, 0.313], ["H", 0.5, 0.8333, 0.313], ["H", 0.6667, 0.6667, 0.313], ["H", 0.6667, 0.1667, 0.313], ["H", 0.8333, 0.5, 0.313], ["H", 0.0, 0.8333, 0.313], ["H", 1.0, 0.3333, 0.313], ["Ga", 0.9981, 0.4951, 0.9998], ["Ga", 0.1685, 0.8383, 0.0013], ["Ga", 0.0006, 0.0017, 0.0006], ["Ga", 0.1732, 0.3386, 0.0035], ["Ga", 0.341, 0.6702, 0.0012], ["Ga", 0.3337, 0.1701, 0.0008], ["Ga", 0.5047, 0.5018, 0.0008], ["Ga", 0.6704, 0.8348, 0.9971], ["Ga", 0.5006, 0.9992, 0.9998], ["Ga", 0.6666, 0.3312, 0.9969], ["Ga", 0.8384, 0.6669, 1.0], ["Ga", 0.8354, 0.1661, 0.0001], ["N", 0.1669, 0.6666, 0.0115], ["N", 0.3352, 0.0024, 0.0126], ["N", 0.167, 0.1675, 0.0136], ["N", 0.3405, 0.5055, 0.0139], ["N", 0.5062, 0.8362, 0.0123], ["N", 0.504, 0.3339, 0.0121], ["N", 0.6723, 0.67, 0.012], ["N", 0.8329, 0.999, 0.0123], ["N", 0.6678, 0.1675, 0.0117], ["N", 0.833, 0.4965, 0.0115], ["N", 0.0018, 0.8349, 0.0129], ["N", 0.0015, 0.3338, 0.013], ["Ga", 0.1665, 0.6663, 0.0506], ["Ga", 0.3341, 0.0005, 0.0509], ["Ga", 0.1666, 0.166, 0.0514], ["Ga", 0.335, 0.5012, 0.0516], ["Ga", 0.502, 0.8343, 0.0505], ["Ga", 0.5014, 0.3336, 0.0504], ["Ga", 0.6676, 0.668, 0.0503], ["Ga", 0.8326, 0.9993, 0.0504], ["Ga", 0.6668, 0.1674, 0.0501], ["Ga", 0.8325, 0.4989, 0.0502], ["Ga", 0.9999, 0.8334, 0.051], ["Ga", 0.9994, 0.3332, 0.0511], ["N", 0.0, 0.5, 0.0633], ["N", 0.1667, 0.8333, 0.0633], ["N", 0.0, 0.0, 0.0633], ["N", 0.1667, 0.3333, 0.0633], ["N", 0.3333, 0.6667, 0.0633], ["N", 0.3333, 0.1667, 0.0633], ["N", 0.5, 0.5, 0.0633], ["N", 0.6667, 0.8333, 0.0633], ["N", 0.5, 0.0, 0.0633], ["N", 0.6667, 0.3333, 0.0633], ["N", 0.8333, 0.6667, 0.0633], ["N", 0.8333, 0.1667, 0.0633], ["Ga", 0.0, 0.5, 0.1015], ["Ga", 0.1667, 0.8333, 0.1015], ["Ga", 0.0, 0.0, 0.1015], ["Ga", 0.1667, 0.3333, 0.1015], ["Ga", 0.3333, 0.6667, 0.1015], ["Ga", 0.3333, 0.1667, 0.1015], ["Ga", 0.5, 0.5, 0.1015], ["Ga", 0.6667, 0.8333, 0.1015], ["Ga", 0.5, 0.0, 0.1015], ["Ga", 0.6667, 0.3333, 0.1015], ["Ga", 0.8333, 0.6667, 0.1015], ["Ga", 0.8333, 0.1667, 0.1015], ["N", 0.1667, 0.6667, 0.1141], ["N", 0.3333, 1.0, 0.1141], ["N", 0.1667, 0.1667, 0.1141], ["N", 0.3333, 0.5, 0.1141], ["N", 0.5, 0.8333, 0.1141], ["N", 0.5, 0.3333, 0.1141], ["N", 0.6667, 0.6667, 0.1141], ["N", 0.8333, 1.0, 0.1141], ["N", 0.6667, 0.1667, 0.1141], ["N", 0.8333, 0.5, 0.1141], ["N", 0.0, 0.8333, 0.1141], ["N", 1.0, 0.3333, 0.1141], ["Ga", 0.1667, 0.6667, 0.1523], ["Ga", 0.3333, 1.0, 0.1523], ["Ga", 0.1667, 0.1667, 0.1523], ["Ga", 0.3333, 0.5, 0.1523], ["Ga", 0.5, 0.8333, 0.1523], ["Ga", 0.5, 0.3333, 0.1523], ["Ga", 0.6667, 0.6667, 0.1523], ["Ga", 0.8333, 1.0, 0.1523], ["Ga", 0.6667, 0.1667, 0.1523], ["Ga", 0.8333, 0.5, 0.1523], ["Ga", 0.0, 0.8333, 0.1523], ["Ga", 1.0, 0.3333, 0.1523], ["N", 0.0, 0.5, 0.1648], ["N", 0.1667, 0.8333, 0.1648], ["N", 0.0, 0.0, 0.1648], ["N", 0.1667, 0.3333, 0.1648], ["N", 0.3333, 0.6667, 0.1648], ["N", 0.3333, 0.1667, 0.1648], ["N", 0.5, 0.5, 0.1648], ["N", 0.6667, 0.8333, 0.1648], ["N", 0.5, 0.0, 0.1648], ["N", 0.6667, 0.3333, 0.1648], ["N", 0.8333, 0.6667, 0.1648], ["N", 0.8333, 0.1667, 0.1648], ["Ga", 0.0, 0.5, 0.2031], ["Ga", 0.1667, 0.8333, 0.2031], ["Ga", 0.0, 0.0, 0.2031], ["Ga", 0.1667, 0.3333, 0.2031], ["Ga", 0.3333, 0.6667, 0.2031], ["Ga", 0.3333, 0.1667, 0.2031], ["Ga", 0.5, 0.5, 0.2031], ["Ga", 0.6667, 0.8333, 0.2031], ["Ga", 0.5, 0.0, 0.2031], ["Ga", 0.6667, 0.3333, 0.2031], ["Ga", 0.8333, 0.6667, 0.2031], ["Ga", 0.8333, 0.1667, 0.2031], ["N", 0.1667, 0.6667, 0.2156], ["N", 0.3333, 1.0, 0.2156], ["N", 0.1667, 0.1667, 0.2156], ["N", 0.3333, 0.5, 0.2156], ["N", 0.5, 0.8333, 0.2156], ["N", 0.5, 0.3333, 0.2156], ["N", 0.6667, 0.6667, 0.2156], ["N", 0.8333, 1.0, 0.2156], ["N", 0.6667, 0.1667, 0.2156], ["N", 0.8333, 0.5, 0.2156], ["N", 0.0, 0.8333, 0.2156], ["N", 1.0, 0.3333, 0.2156], ["H", 0.3333, 1.0, 0.2356], ["H", 0.1667, 0.1667, 0.2356], ["H", 0.3333, 0.5, 0.2356], ["H", 0.5, 0.8333, 0.2356], ["H", 0.6667, 0.6667, 0.2356], ["H", 0.6667, 0.1667, 0.2356], ["H", 0.8333, 0.5, 0.2356], ["H", 0.0, 0.8333, 0.2356], ["H", 1.0, 0.3333, 0.2356], ["O", 0.0458, 0.2896, 0.8003], ["Zn", 0.654, 0.3406, 0.7552], ["Sr", 0.7642, 0.6537, 0.8074], ["Zn", 0.1402, 0.6924, 0.6565], ["Zn", 0.8403, 0.3305, 0.5988], ["O", 0.6687, 0.8267, 0.5864], ["O", 0.0355, 0.1499, 0.7483], ["Sr", 0.3438, 0.0003, 0.6639], ["O", 0.7883, 0.3233, 0.6706], ["Sr", 0.0278, 0.0849, 0.831], ["O", 0.3438, 0.0746, 0.9144], ["O", 0.1278, 0.282, 0.6796], ["Zn", 0.8802, 0.2987, 0.7995], ["Zn", 0.7717, 0.6693, 0.7383], ["O", 0.9821, 0.6554, 0.8033], ["O", 0.1696, 0.8388, 0.9633], ["Zn", 0.0708, 0.8803, 0.7118], ["O", 0.0663, 0.4331, 0.8597], ["Zn", 0.0019, 0.8411, 0.9482], ["O", 0.1912, 0.1321, 0.8681], ["Sr", 0.4858, 0.3359, 0.9323], ["O", 0.49, 0.9957, 0.9637], ["Zn", 0.0579, 0.7271, 0.7715], ["O", 0.8334, 0.8321, 0.6404], ["Sr", 0.8518, 0.0142, 0.9274], ["O", 0.9886, 0.5967, 0.6313], ["O", 0.7843, 0.2467, 0.7669], ["O", 0.069, 0.7893, 0.6777], ["O", 0.7006, 0.5752, 0.704], ["O", 0.6852, 0.5185, 0.7649], ["Zn", 0.4985, 0.4915, 0.7546], ["Zn", 0.3774, 0.2665, 0.8524], ["Zn", 0.6872, 0.952, 0.8722], ["O", 0.5731, 0.4285, 0.8302], ["Zn", 0.4929, 0.986, 0.8323], ["O", 0.6396, 0.5089, 0.635], ["O", 0.3071, 0.3966, 0.6328], ["O", 0.9951, 0.0071, 0.587], ["Sr", 0.5418, 0.1404, 0.8852], ["O", 0.1475, 0.3174, 0.5843], ["Sr", 0.511, 0.6376, 0.6266], ["O", 0.5245, 0.2034, 0.7828], ["O", 0.1723, 0.099, 0.7904], ["O", 0.8541, 0.67, 0.9639], ["Zn", 0.5232, 0.3316, 0.6477], ["O", 0.6654, 0.9923, 0.6369], ["O", 0.5987, 0.7037, 0.7407], ["Zn", 0.1385, 0.3984, 0.8294], ["Zn", 0.1844, 0.2744, 0.7741], ["O", 0.4843, 0.3889, 0.8839], ["Zn", 0.9987, 0.6667, 0.5983], ["O", 0.4325, 0.1285, 0.8341], ["O", 0.4908, 0.9937, 0.5846], ["Zn", 0.9018, 0.2106, 0.7462], ["Zn", 0.0123, 0.9149, 0.6597], ["Zn", 0.171, 0.0204, 0.8965], ["O", 0.8441, 0.1758, 0.9641], ["Zn", 0.728, 0.2417, 0.704], ["O", 0.1751, 0.0492, 0.6389], ["O", 0.855, 0.106, 0.8603], ["O", 0.3204, 0.169, 0.9647], ["Zn", 0.2305, 0.2307, 0.6556], ["O", 0.3801, 0.5597, 0.914], ["O", 0.4995, 0.4925, 0.5848], ["Zn", 0.7166, 0.182, 0.6438], ["Zn", 0.976, 0.17, 0.6013], ["O", 0.6658, 0.3211, 0.96], ["Sr", 0.2112, 0.3623, 0.8856], ["O", 0.923, 0.2703, 0.6279], ["O", 0.9894, 0.4958, 0.5824], ["Sr", 0.9757, 0.5804, 0.845], ["O", 0.3315, 0.6658, 0.587], ["Zn", 0.9948, 0.9762, 0.7686], ["Zn", 0.6698, 0.4986, 0.5987], ["Zn", 0.4433, 0.4932, 0.8151], ["O", 0.9861, 0.9736, 0.6941], ["Zn", 0.1644, 0.0087, 0.6023], ["Sr", 0.1468, 0.4956, 0.6176], ["Zn", 0.8596, 0.2822, 0.8627], ["Zn", 0.161, 0.1769, 0.9506], ["O", 0.2819, 0.9895, 0.7138], ["O", 0.7704, 0.3741, 0.8832], ["Sr", 0.8407, 0.4891, 0.9287], ["O", 0.6717, 0.3322, 0.5846], ["O", 0.5584, 0.6889, 0.8088], ["Zn", 0.0196, 0.3237, 0.9499], ["Zn", 0.5473, 0.5909, 0.8959], ["Sr", 0.8332, 0.5731, 0.6654], ["Zn", 0.3454, 0.1267, 0.7987], ["Zn", 0.1707, 0.6701, 0.9579], ["Zn", 0.4988, 0.1639, 0.5986], ["O", 0.6771, 0.8847, 0.6924], ["Zn", 0.0293, 0.1485, 0.7074], ["O", 0.292, 0.3761, 0.8384], ["O", 0.3495, 0.4518, 0.7797], ["O", 0.8327, 0.6718, 0.5846], ["Zn", 0.6133, 0.2899, 0.8168], ["O", 0.2256, 0.7484, 0.7598], ["Zn", 0.8339, 0.8348, 0.6026], ["O", 0.1304, 0.5242, 0.6694], ["Zn", 0.2711, 0.4845, 0.6768], ["O", 0.1917, 0.3553, 0.9678], ["O", 0.6968, 0.5855, 0.9173], ["O", 0.5154, 0.9303, 0.7464], ["O", 0.9971, 0.8757, 0.9113], ["O", 0.8656, 0.9172, 0.7988], ["Zn", 0.6515, 0.9823, 0.5998], ["Zn", 0.5933, 0.0787, 0.7714], ["O", 0.5624, 0.9548, 0.8013], ["Sr", 0.4985, 0.8247, 0.9269], ["O", 0.4631, 0.5695, 0.6773], ["Zn", 0.3461, 0.5139, 0.9499], ["Zn", 0.3282, 0.8257, 0.602], ["O", 0.5098, 0.9328, 0.8657], ["Zn", 0.8279, 0.7533, 0.891], ["Zn", 0.6713, 0.4672, 0.866], ["O", 0.4022, 0.2518, 0.6769], ["Zn", 0.3373, 0.0129, 0.9492], ["O", 0.3139, 0.8014, 0.6384], ["O", 0.5368, 0.1748, 0.6349], ["Zn", 0.6829, 0.6669, 0.9499], ["O", 0.8205, 0.661, 0.8595], ["Zn", 0.686, 0.8846, 0.8044], ["O", 0.8087, 0.1503, 0.5824], ["Zn", 0.6207, 0.883, 0.726], ["Zn", 0.3226, 0.3378, 0.5984], ["O", 0.6778, 0.8053, 0.8951], ["O", 0.1639, 0.8436, 0.5857], ["Zn", 0.7567, 0.928, 0.6593], ["O", 0.8875, 0.2192, 0.7093], ["O", 0.011, 0.4917, 0.9617], ["O", 0.3398, 0.6755, 0.9645], ["O", 0.0749, 0.2323, 0.9233], ["Zn", 0.3956, 0.1855, 0.7184], ["Zn", 0.6671, 0.1502, 0.9485], ["Sr", 0.4092, 0.7045, 0.7743], ["O", 0.7966, 0.3323, 0.8281], ["O", 0.3329, 0.1699, 0.5853], ["O", 0.5068, 0.5079, 0.9648], ["O", 0.9714, 0.8113, 0.7472], ["Zn", 0.6258, 0.6964, 0.6976], ["O", 0.664, 0.0685, 0.9157], ["O", 0.5873, 0.2229, 0.7253], ["Zn", 0.9754, 0.3335, 0.6716], ["Zn", 0.4913, 0.4316, 0.6972], ["Zn", 0.3291, 0.8933, 0.7372], ["O", 0.0065, 0.0032, 0.9645], ["O", 0.3951, 0.3481, 0.7295], ["O", 0.6725, 0.8286, 0.9608]]}, "structure_after_r2scan": {"lattice_angstrom": [[9.567, 5.524, 0.0], [-9.567, 5.524, 0.0], [0.0, 0.0, 51.151]], "sites_fractional": [["Ga", 0.0011, 0.4992, 0.5474], ["Ga", 0.1679, 0.8343, 0.5489], ["Ga", 0.9997, 0.0015, 0.5496], ["Ga", 0.1638, 0.3318, 0.5489], ["Ga", 0.3339, 0.6648, 0.5509], ["Ga", 0.3353, 0.1682, 0.5482], ["Ga", 0.5003, 0.5006, 0.549], ["Ga", 0.6659, 0.8294, 0.55], ["Ga", 0.5001, 0.9962, 0.5481], ["Ga", 0.6693, 0.3332, 0.5479], ["Ga", 0.8334, 0.6669, 0.5481], ["Ga", 0.8309, 0.1639, 0.5474], ["N", 0.1689, 0.6686, 0.5363], ["N", 0.3344, 0.0004, 0.5363], ["N", 0.1668, 0.1653, 0.5364], ["N", 0.3321, 0.4984, 0.5367], ["N", 0.501, 0.8305, 0.5365], ["N", 0.502, 0.3336, 0.5361], ["N", 0.6668, 0.6659, 0.5361], ["N", 0.8328, 0.9971, 0.5363], ["N", 0.6647, 0.1649, 0.5356], ["N", 0.8335, 0.5007, 0.5356], ["N", 0.001, 0.8354, 0.5367], ["N", 0.9983, 0.3308, 0.5355], ["Ga", 0.1678, 0.6674, 0.4982], ["Ga", 0.3335, 0.0001, 0.498], ["Ga", 0.1664, 0.1665, 0.4981], ["Ga", 0.3331, 0.5002, 0.4985], ["Ga", 0.5001, 0.8323, 0.4984], ["Ga", 0.5003, 0.3337, 0.498], ["Ga", 0.6665, 0.6668, 0.498], ["Ga", 0.8331, 0.999, 0.4981], ["Ga", 0.6662, 0.1664, 0.4976], ["Ga", 0.8333, 0.5003, 0.4976], ["Ga", 0.0003, 0.834, 0.4982], ["Ga", 0.0001, 0.333, 0.4976], ["N", 0.0, 0.5, 0.4852], ["N", 0.1667, 0.8333, 0.4852], ["N", 0.0, 0.0, 0.4852], ["N", 0.1667, 0.3333, 0.4852], ["N", 0.3333, 0.6667, 0.4852], ["N", 0.3333, 0.1667, 0.4852], ["N", 0.5, 0.5, 0.4852], ["N", 0.6667, 0.8333, 0.4852], ["N", 0.5, 0.0, 0.4852], ["N", 0.6667, 0.3333, 0.4852], ["N", 0.8333, 0.6667, 0.4852], ["N", 0.8333, 0.1667, 0.4852], ["Ga", 0.0, 0.5, 0.447], ["Ga", 0.1667, 0.8333, 0.447], ["Ga", 0.0, 0.0, 0.447], ["Ga", 0.1667, 0.3333, 0.447], ["Ga", 0.3333, 0.6667, 0.447], ["Ga", 0.3333, 0.1667, 0.447], ["Ga", 0.5, 0.5, 0.447], ["Ga", 0.6667, 0.8333, 0.447], ["Ga", 0.5, 0.0, 0.447], ["Ga", 0.6667, 0.3333, 0.447], ["Ga", 0.8333, 0.6667, 0.447], ["Ga", 0.8333, 0.1667, 0.447], ["N", 0.1667, 0.6667, 0.4345], ["N", 0.3333, 1.0, 0.4345], ["N", 0.1667, 0.1667, 0.4345], ["N", 0.3333, 0.5, 0.4345], ["N", 0.5, 0.8333, 0.4345], ["N", 0.5, 0.3333, 0.4345], ["N", 0.6667, 0.6667, 0.4345], ["N", 0.8333, 1.0, 0.4345], ["N", 0.6667, 0.1667, 0.4345], ["N", 0.8333, 0.5, 0.4345], ["N", 0.0, 0.8333, 0.4345], ["N", 1.0, 0.3333, 0.4345], ["Ga", 0.1667, 0.6667, 0.3962], ["Ga", 0.3333, 1.0, 0.3962], ["Ga", 0.1667, 0.1667, 0.3962], ["Ga", 0.3333, 0.5, 0.3962], ["Ga", 0.5, 0.8333, 0.3962], ["Ga", 0.5, 0.3333, 0.3962], ["Ga", 0.6667, 0.6667, 0.3962], ["Ga", 0.8333, 1.0, 0.3962], ["Ga", 0.6667, 0.1667, 0.3962], ["Ga", 0.8333, 0.5, 0.3962], ["Ga", 0.0, 0.8333, 0.3962], ["Ga", 1.0, 0.3333, 0.3962], ["N", 0.0, 0.5, 0.3837], ["N", 0.1667, 0.8333, 0.3837], ["N", 0.0, 0.0, 0.3837], ["N", 0.1667, 0.3333, 0.3837], ["N", 0.3333, 0.6667, 0.3837], ["N", 0.3333, 0.1667, 0.3837], ["N", 0.5, 0.5, 0.3837], ["N", 0.6667, 0.8333, 0.3837], ["N", 0.5, 0.0, 0.3837], ["N", 0.6667, 0.3333, 0.3837], ["N", 0.8333, 0.6667, 0.3837], ["N", 0.8333, 0.1667, 0.3837], ["Ga", 0.0, 0.5, 0.3454], ["Ga", 0.1667, 0.8333, 0.3454], ["Ga", 0.0, 0.0, 0.3454], ["Ga", 0.1667, 0.3333, 0.3454], ["Ga", 0.3333, 0.6667, 0.3454], ["Ga", 0.3333, 0.1667, 0.3454], ["Ga", 0.5, 0.5, 0.3454], ["Ga", 0.6667, 0.8333, 0.3454], ["Ga", 0.5, 0.0, 0.3454], ["Ga", 0.6667, 0.3333, 0.3454], ["Ga", 0.8333, 0.6667, 0.3454], ["Ga", 0.8333, 0.1667, 0.3454], ["N", 0.1667, 0.6667, 0.3329], ["N", 0.3333, 1.0, 0.3329], ["N", 0.1667, 0.1667, 0.3329], ["N", 0.3333, 0.5, 0.3329], ["N", 0.5, 0.8333, 0.3329], ["N", 0.5, 0.3333, 0.3329], ["N", 0.6667, 0.6667, 0.3329], ["N", 0.8333, 1.0, 0.3329], ["N", 0.6667, 0.1667, 0.3329], ["N", 0.8333, 0.5, 0.3329], ["N", 0.0, 0.8333, 0.3329], ["N", 1.0, 0.3333, 0.3329], ["H", 0.3333, 1.0, 0.313], ["H", 0.1667, 0.1667, 0.313], ["H", 0.3333, 0.5, 0.313], ["H", 0.5, 0.8333, 0.313], ["H", 0.6667, 0.6667, 0.313], ["H", 0.6667, 0.1667, 0.313], ["H", 0.8333, 0.5, 0.313], ["H", 0.0, 0.8333, 0.313], ["H", 1.0, 0.3333, 0.313], ["Ga", 0.9946, 0.4936, 0.9995], ["Ga", 0.1657, 0.8385, 0.0011], ["Ga", 0.9978, 0.0016, 0.0004], ["Ga", 0.1707, 0.338, 0.0033], ["Ga", 0.3384, 0.6701, 0.0012], ["Ga", 0.3312, 0.17, 0.0004], ["Ga", 0.5019, 0.5011, 0.0005], ["Ga", 0.6678, 0.8345, 0.9972], ["Ga", 0.4976, 0.9991, 0.9995], ["Ga", 0.6641, 0.3309, 0.9966], ["Ga", 0.8362, 0.6668, 0.9997], ["Ga", 0.832, 0.1651, 0.9996], ["N", 0.164, 0.6663, 0.0114], ["N", 0.3327, 0.0023, 0.0125], ["N", 0.1649, 0.1672, 0.0135], ["N", 0.3383, 0.5052, 0.0138], ["N", 0.5038, 0.8364, 0.0122], ["N", 0.5018, 0.3336, 0.012], ["N", 0.6699, 0.6694, 0.0119], ["N", 0.8306, 0.999, 0.0122], ["N", 0.6652, 0.1672, 0.0116], ["N", 0.8306, 0.4963, 0.0114], ["N", 0.9995, 0.8349, 0.0128], ["N", 0.9987, 0.3328, 0.0129], ["Ga", 0.166, 0.6663, 0.0505], ["Ga", 0.3338, 0.0006, 0.0508], ["Ga", 0.1664, 0.166, 0.0512], ["Ga", 0.3348, 0.5011, 0.0515], ["Ga", 0.5018, 0.8345, 0.0504], ["Ga", 0.5011, 0.3335, 0.0503], ["Ga", 0.6673, 0.6679, 0.0501], ["Ga", 0.8323, 0.9995, 0.0503], ["Ga", 0.6664, 0.1673, 0.05], ["Ga", 0.8321, 0.4989, 0.0501], ["Ga", 0.9995, 0.8335, 0.0509], ["Ga", 0.999, 0.333, 0.051], ["N", 0.0, 0.5, 0.0633], ["N", 0.1667, 0.8333, 0.0633], ["N", 0.0, 0.0, 0.0633], ["N", 0.1667, 0.3333, 0.0633], ["N", 0.3333, 0.6667, 0.0633], ["N", 0.3333, 0.1667, 0.0633], ["N", 0.5, 0.5, 0.0633], ["N", 0.6667, 0.8333, 0.0633], ["N", 0.5, 0.0, 0.0633], ["N", 0.6667, 0.3333, 0.0633], ["N", 0.8333, 0.6667, 0.0633], ["N", 0.8333, 0.1667, 0.0633], ["Ga", 0.0, 0.5, 0.1015], ["Ga", 0.1667, 0.8333, 0.1015], ["Ga", 0.0, 0.0, 0.1015], ["Ga", 0.1667, 0.3333, 0.1015], ["Ga", 0.3333, 0.6667, 0.1015], ["Ga", 0.3333, 0.1667, 0.1015], ["Ga", 0.5, 0.5, 0.1015], ["Ga", 0.6667, 0.8333, 0.1015], ["Ga", 0.5, 0.0, 0.1015], ["Ga", 0.6667, 0.3333, 0.1015], ["Ga", 0.8333, 0.6667, 0.1015], ["Ga", 0.8333, 0.1667, 0.1015], ["N", 0.1667, 0.6667, 0.1141], ["N", 0.3333, 1.0, 0.1141], ["N", 0.1667, 0.1667, 0.1141], ["N", 0.3333, 0.5, 0.1141], ["N", 0.5, 0.8333, 0.1141], ["N", 0.5, 0.3333, 0.1141], ["N", 0.6667, 0.6667, 0.1141], ["N", 0.8333, 1.0, 0.1141], ["N", 0.6667, 0.1667, 0.1141], ["N", 0.8333, 0.5, 0.1141], ["N", 0.0, 0.8333, 0.1141], ["N", 1.0, 0.3333, 0.1141], ["Ga", 0.1667, 0.6667, 0.1523], ["Ga", 0.3333, 1.0, 0.1523], ["Ga", 0.1667, 0.1667, 0.1523], ["Ga", 0.3333, 0.5, 0.1523], ["Ga", 0.5, 0.8333, 0.1523], ["Ga", 0.5, 0.3333, 0.1523], ["Ga", 0.6667, 0.6667, 0.1523], ["Ga", 0.8333, 1.0, 0.1523], ["Ga", 0.6667, 0.1667, 0.1523], ["Ga", 0.8333, 0.5, 0.1523], ["Ga", 0.0, 0.8333, 0.1523], ["Ga", 1.0, 0.3333, 0.1523], ["N", 0.0, 0.5, 0.1648], ["N", 0.1667, 0.8333, 0.1648], ["N", 0.0, 0.0, 0.1648], ["N", 0.1667, 0.3333, 0.1648], ["N", 0.3333, 0.6667, 0.1648], ["N", 0.3333, 0.1667, 0.1648], ["N", 0.5, 0.5, 0.1648], ["N", 0.6667, 0.8333, 0.1648], ["N", 0.5, 0.0, 0.1648], ["N", 0.6667, 0.3333, 0.1648], ["N", 0.8333, 0.6667, 0.1648], ["N", 0.8333, 0.1667, 0.1648], ["Ga", 0.0, 0.5, 0.2031], ["Ga", 0.1667, 0.8333, 0.2031], ["Ga", 0.0, 0.0, 0.2031], ["Ga", 0.1667, 0.3333, 0.2031], ["Ga", 0.3333, 0.6667, 0.2031], ["Ga", 0.3333, 0.1667, 0.2031], ["Ga", 0.5, 0.5, 0.2031], ["Ga", 0.6667, 0.8333, 0.2031], ["Ga", 0.5, 0.0, 0.2031], ["Ga", 0.6667, 0.3333, 0.2031], ["Ga", 0.8333, 0.6667, 0.2031], ["Ga", 0.8333, 0.1667, 0.2031], ["N", 0.1667, 0.6667, 0.2156], ["N", 0.3333, 1.0, 0.2156], ["N", 0.1667, 0.1667, 0.2156], ["N", 0.3333, 0.5, 0.2156], ["N", 0.5, 0.8333, 0.2156], ["N", 0.5, 0.3333, 0.2156], ["N", 0.6667, 0.6667, 0.2156], ["N", 0.8333, 1.0, 0.2156], ["N", 0.6667, 0.1667, 0.2156], ["N", 0.8333, 0.5, 0.2156], ["N", 0.0, 0.8333, 0.2156], ["N", 1.0, 0.3333, 0.2156], ["H", 0.3333, 1.0, 0.2356], ["H", 0.1667, 0.1667, 0.2356], ["H", 0.3333, 0.5, 0.2356], ["H", 0.5, 0.8333, 0.2356], ["H", 0.6667, 0.6667, 0.2356], ["H", 0.6667, 0.1667, 0.2356], ["H", 0.8333, 0.5, 0.2356], ["H", 0.0, 0.8333, 0.2356], ["H", 1.0, 0.3333, 0.2356], ["O", 0.0341, 0.28, 0.8018], ["Zn", 0.6014, 0.3567, 0.7519], ["Sr", 0.7498, 0.6655, 0.8084], ["Zn", 0.1389, 0.6873, 0.6574], ["Zn", 0.8471, 0.3344, 0.6006], ["O", 0.6746, 0.8281, 0.5863], ["O", 0.0424, 0.158, 0.7453], ["Sr", 0.3487, 0.993, 0.6641], ["O", 0.7535, 0.3211, 0.6688], ["Sr", 0.0116, 0.0755, 0.8304], ["O", 0.33, 0.0724, 0.914], ["O", 0.1471, 0.2801, 0.6793], ["Zn", 0.8583, 0.272, 0.799], ["Zn", 0.7652, 0.6802, 0.739], ["O", 0.9801, 0.6966, 0.8054], ["O", 0.1636, 0.8377, 0.963], ["Zn", 0.0503, 0.8828, 0.7093], ["O", 0.0495, 0.4309, 0.8603], ["Zn", 0.9959, 0.842, 0.9478], ["O", 0.1846, 0.1394, 0.867], ["Sr", 0.4804, 0.3346, 0.9314], ["O", 0.484, 0.996, 0.9635], ["Zn", 0.0397, 0.7374, 0.7718], ["O", 0.8389, 0.8161, 0.6405], ["Sr", 0.844, 0.014, 0.9261], ["O", 0.9893, 0.5926, 0.6318], ["O", 0.7817, 0.2152, 0.7659], ["O", 0.076, 0.7986, 0.6768], ["O", 0.7111, 0.5995, 0.704], ["O", 0.6742, 0.5394, 0.7659], ["Zn", 0.4854, 0.5195, 0.7544], ["Zn", 0.3709, 0.2774, 0.8508], ["Zn", 0.6718, 0.9476, 0.8711], ["O", 0.5602, 0.4321, 0.8297], ["Zn", 0.4872, 0.9919, 0.8294], ["O", 0.6363, 0.491, 0.6354], ["O", 0.3122, 0.4065, 0.6331], ["O", 0.9999, 0.0077, 0.5873], ["Sr", 0.5234, 0.1323, 0.8835], ["O", 0.1538, 0.3179, 0.5848], ["Sr", 0.529, 0.6396, 0.6291], ["O", 0.5174, 0.2185, 0.7816], ["O", 0.1634, 0.1039, 0.7903], ["O", 0.8501, 0.6697, 0.9636], ["Zn", 0.5796, 0.3168, 0.6519], ["O", 0.7031, 0.9882, 0.6375], ["O", 0.5778, 0.7137, 0.7397], ["Zn", 0.1239, 0.3962, 0.8301], ["Zn", 0.1731, 0.2787, 0.7751], ["O", 0.473, 0.3932, 0.8839], ["Zn", 0.003, 0.6676, 0.5989], ["O", 0.4265, 0.1346, 0.8332], ["O", 0.4993, 0.9926, 0.5848], ["Zn", 0.9016, 0.2105, 0.7419], ["Zn", 0.0277, 0.9212, 0.6559], ["Zn", 0.1596, 0.0275, 0.8956], ["O", 0.8369, 0.1745, 0.9636], ["Zn", 0.7283, 0.2514, 0.7035], ["O", 0.1941, 0.0582, 0.6383], ["O", 0.8411, 0.1039, 0.8599], ["O", 0.3156, 0.1682, 0.9644], ["Zn", 0.2644, 0.2444, 0.6553], ["O", 0.3711, 0.5633, 0.9142], ["O", 0.506, 0.4941, 0.5848], ["Zn", 0.7263, 0.1662, 0.6455], ["Zn", 0.9836, 0.1732, 0.6024], ["O", 0.6614, 0.3215, 0.9598], ["Sr", 0.2033, 0.3673, 0.8854], ["O", 0.9328, 0.2746, 0.6301], ["O", 0.9935, 0.4965, 0.5828], ["Sr", 0.9663, 0.583, 0.8434], ["O", 0.3338, 0.6684, 0.5863], ["Zn", 0.9889, 0.9856, 0.7675], ["Zn", 0.6727, 0.4952, 0.5993], ["Zn", 0.4318, 0.5074, 0.8144], ["O", 0.9606, 0.9724, 0.6883], ["Zn", 0.1725, 0.0128, 0.6016], ["Sr", 0.1584, 0.503, 0.6175], ["Zn", 0.8444, 0.2802, 0.862], ["Zn", 0.1555, 0.1752, 0.9502], ["O", 0.2606, 0.9964, 0.713], ["O", 0.749, 0.365, 0.883], ["Sr", 0.8331, 0.4868, 0.9276], ["O", 0.6766, 0.3302, 0.5849], ["O", 0.5457, 0.7026, 0.8079], ["Zn", 0.0143, 0.3213, 0.9496], ["Zn", 0.5375, 0.5919, 0.8958], ["Sr", 0.836, 0.5961, 0.6642], ["Zn", 0.3389, 0.1351, 0.7981], ["Zn", 0.1645, 0.6683, 0.9585], ["Zn", 0.5037, 0.1626, 0.599], ["O", 0.6603, 0.8956, 0.6922], ["Zn", 0.0376, 0.1508, 0.7058], ["O", 0.2887, 0.3945, 0.8391], ["O", 0.333, 0.462, 0.7789], ["O", 0.8357, 0.6696, 0.5848], ["Zn", 0.6079, 0.2979, 0.8155], ["O", 0.1886, 0.7299, 0.7573], ["Zn", 0.8379, 0.8348, 0.603], ["O", 0.1337, 0.5207, 0.6697], ["Zn", 0.2783, 0.4836, 0.6756], ["O", 0.1858, 0.3527, 0.9676], ["O", 0.6891, 0.5857, 0.9173], ["O", 0.4746, 0.9258, 0.7444], ["O", 0.9869, 0.8805, 0.9111], ["O", 0.8514, 0.9238, 0.7962], ["Zn", 0.6612, 0.9839, 0.6011], ["Zn", 0.5793, 0.0954, 0.7648], ["O", 0.5477, 0.9656, 0.7972], ["Sr", 0.4934, 0.8233, 0.928], ["O", 0.4705, 0.5718, 0.6777], ["Zn", 0.3394, 0.5116, 0.9499], ["Zn", 0.3355, 0.8282, 0.6023], ["O", 0.4971, 0.9302, 0.8627], ["Zn", 0.8173, 0.7504, 0.8914], ["Zn", 0.6579, 0.4646, 0.8654], ["O", 0.4257, 0.2567, 0.6775], ["Zn", 0.331, 0.0121, 0.9485], ["O", 0.3128, 0.7934, 0.6385], ["O", 0.5422, 0.1468, 0.6343], ["Zn", 0.6776, 0.6656, 0.9501], ["O", 0.8108, 0.6571, 0.8601], ["Zn", 0.6732, 0.8978, 0.8002], ["O", 0.8184, 0.156, 0.5835], ["Zn", 0.59, 0.8919, 0.7245], ["Zn", 0.3315, 0.343, 0.5993], ["O", 0.6668, 0.8043, 0.8946], ["O", 0.1681, 0.8442, 0.5858], ["Zn", 0.793, 0.9368, 0.6644], ["O", 0.8933, 0.2319, 0.7046], ["O", 0.0047, 0.4894, 0.9613], ["O", 0.3337, 0.6734, 0.9647], ["O", 0.0688, 0.2303, 0.923], ["Zn", 0.3983, 0.1858, 0.7161], ["Zn", 0.6607, 0.1509, 0.9476], ["Sr", 0.3868, 0.7173, 0.7742], ["O", 0.7905, 0.3349, 0.8265], ["O", 0.3411, 0.1732, 0.5853], ["O", 0.5013, 0.5059, 0.9645], ["O", 0.9626, 0.825, 0.7451], ["Zn", 0.6175, 0.7091, 0.6995], ["O", 0.651, 0.065, 0.9151], ["O", 0.5887, 0.217, 0.7273], ["Zn", 0.9859, 0.3285, 0.6701], ["Zn", 0.5141, 0.4416, 0.6962], ["Zn", 0.2856, 0.8811, 0.7358], ["O", 0.0011, 0.0034, 0.9644], ["O", 0.4385, 0.3628, 0.7309], ["O", 0.6685, 0.8283, 0.9609]]}, "definitions": "The barrier for holes is the channel's valence edge less the insulator's, and that for electrons is the insulator's conduction edge less the channel's. By our own rule, the glass's valence edge passes over one filled level for every 20 anions, which in oxides usually puts it 0.2 to 0.7 eV under the highest, and with nitrogen can put it further. Its conduction edge passes over up to as many empty levels that are spread over fewer than ten atoms.", "run_times": ["r²SCAN and HSE06 on the channel's crystal (4 atoms): 11 s on 16 vCPUs (Intel Xeon).", "melt, quench and vibrations of the glass with PET-MAD, 6 runs (130 atoms): 2,488 to 2,893 s each on 4 vCPUs (AMD EPYC).", "r²SCAN relaxation of the glass in the DFT code, 6 runs (130 atoms): 944 to 1,927 s each on 16 vCPUs (Intel Xeon).", "levels of the glass in the DFT code, once with HSE06 and twice with dielectric-dependent PBE0, 6 runs (130 atoms): 876 to 1,721 s each on 16 vCPUs (Intel Xeon).", "melt and quench of the insulator on the channel with PET-MAD, 10 runs (317 atoms): 658 to 2,556 s each on 16 vCPUs (AMD EPYC, Intel Xeon).", "r²SCAN relaxation of the stack in the DFT code, 10 runs (407 atoms): 626 to 1,497 s each on 16 vCPUs (Intel Xeon)."]}